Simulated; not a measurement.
{"formula": "Sr(PF6)2", "space_group": "P-4m2", "property": "electronic permittivity and Born charges", "method": {"name": "HSE06 perturbation theory, with the ions held, on the structure from r²SCAN+rVV10", "program": "dft", "known_error": "In our tests of HSE06 on 19 crystals without moments, the electronic permittivity was typically 2% from the measured one, and at worst 35% too low."}, "notes": ["The indices and the reflectance, at normal incidence, hold well below the gap and above the vibrations, and the polarisability is by Clausius and Mossotti's relation. A single permittivity is a mean over directions, and the single index and the reflectance follow from the mean electronic permittivity. The principal indices are listed lowest first, and the birefringence is their spread.", "Tensors have x along a and y in the plane of a and b, and a Born tensor is that of the atom at its site's listed position, with a row for each direction of the field. An element's sites are numbered in the structure's order.", "The structure's stability wasn't tested in HSE06.", "The remaining notes are on the crystal's structure and ground state.", "The gap of a halide in r²SCAN+rVV10 is typically 25 to 35% too narrow, by our tests."], "values": {"electronic_permittivity": 1.8, "refractive_index": 1.34, "principal_refractive_indices": [1.342, 1.344, 1.344], "birefringence": 0.001, "reflectance_below_the_gap": 0.021, "electronic_polarisability_Å3_per_formula_unit": 10.3, "electronic_permittivity_tensor": [[1.81, 0, 0], [0, 1.81, 0], [0, 0, 1.8]], "born_charges_e": [{"site": "Sr", "mean": 2.37, "tensor": [[2.42, 0, 0], [0, 2.42, 0], [0, 0, 2.29]]}, {"site": "P", "mean": 3.73, "tensor": [[3.43, 0, 0], [0, 4.01, 0], [0, 0, 3.76]]}, {"site": "F1", "mean": -0.91, "tensor": [[-0.54, 0, 0], [0, -1.03, 0], [0, 0, -1.16]]}, {"site": "F2", "mean": -0.74, "tensor": [[-0.49, 0, 0], [0, -0.57, 0], [0, 0, -1.16]]}, {"site": "F3", "mean": -0.82, "tensor": [[-0.8, 0.24, -0.01], [0.27, -1.01, -0.14], [-0.01, -0.13, -0.65]]}]}, "structure": {"cell": {"a": 5.287, "c": 7.304}, "sites": [["Sr", "1a", 0, 0, 0], ["P", "2g", 0, 0.5, 0.2646], ["F", "2g", 0, 0.5, 0.0315], ["F", "2g", 0, 0.5, 0.4773], ["F", "8l", 0.2143, 0.2824, 0.2514]], "relaxed_in": "r²SCAN+rVV10", "starting_structure": "a calculated one, made by putting other elements into a structure from the Materials Project or the Crystallography Open Database and relaxing it with the learned potential PET-OMat"}, "ground_state": {"method": "r²SCAN+rVV10", "program": "dft", "energy_above_hull_meV_per_atom": 3, "magnetic_order": "none"}, "run_times": {"this_property": ["HSE06 single point (15 atoms, 18 k-points): 11 s on 16 vCPUs (AMD EPYC).", "HSE06 DFPT permittivity and Born charges with their ground state (15 atoms, 18 k-points, further k-points of its own for the field's response): 44 s on 16 vCPUs (AMD EPYC).", "Together these used 15 vCPU-minutes."]}}